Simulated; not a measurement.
{"formula": "MgF2", "space_group": "P4_2/mnm", "property": "the electronic and static permittivities, Born charges and optical vibrations at Γ", "method": {"name": "the dielectric response, starting from the crystal as relaxed in r²SCAN+rVV10", "program": "our DFT code", "run_in": "r²SCAN+rVV10", "as_run": ["Our DFT code calculated the response to a field by perturbation theory in r²SCAN, and the vibrations at Γ from displacements in r²SCAN+rVV10, for the relaxed crystal."], "by_quantity": ["birefringence: r²SCAN, of the electrons alone, at long wavelengths; in size", "electronic permittivity: r²SCAN", "refractive index: r²SCAN, of the electrons alone, at long wavelengths"], "in_general": "Perturbation theory gives the electronic permittivity and, except in most magnets, the Born charges. Where it can't take the ground state's functional, another stands in. Harmonic vibrations give the ions' part. Against measurements, r²SCAN's electronic permittivity was typically 5% off (HSE06's 2%), at worst 31% high or 66% low, and the top frequency 3%. Across 120 crystals, r²SCAN's static permittivity was typically 4% off below 20, and 21% above. Our DFT code gives the electrons' response and force constants. A repeat uses VASP. Our own scripts take slopes where runs give only forces or Berry phases, impose symmetry and sum rules, find the modes, and apply Gonze and Lee's formulas."}, "notes": ["Our DFT code calculated the response to a field by perturbation theory in r²SCAN, and the vibrations at Γ from displacements in r²SCAN+rVV10, for the relaxed crystal."], "structure": {"cell": {"a": 4.605, "c": 3.039}, "sites": [["Mg", "2a", 0, 0, 0], ["F", "4f", 0.3028, 0.3028, 0]], "relaxed_in": "r²SCAN+rVV10", "starting_structure": "a measured one from the Crystallography Open Database"}, "values": {"electronic_permittivity": "1.95 (in r²SCAN)", "static_permittivity": 5.1, "refractive_index": "1.398 (in r²SCAN)", "birefringence": "0.013 (in r²SCAN)", "lowest_optical_vibration_at_Γ_in_cm⁻¹": 78, "highest_vibration_at_Γ_without_the_longitudinal_shift_in_cm⁻¹": 524, "highest_vibration_at_Γ_with_the_longitudinal_shift_in_cm⁻¹": 632}, "notes_on_the_results": {"notes": ["Electronic permittivity ε∞, with the ions held: 1.94 in the plane of a and b and 1.98 along c, with a mean of 1.95. Well below the gap and above the vibrations, the mean gives a refractive index of 1.398, and the birefringence is 0.013, with the higher index for a field along c.", "Born charges in e, as means over directions: Mg +2.00, F −1.00 (principal values −1.19, −1.03 and −0.79).", "Static permittivity, with the ions free and the cell held: 5.33 in the plane of a and b and 4.54 along c, with a mean of 5.07. Of the 3.11 that the ions add to the mean, 1.40 comes from the vibration at 245 cm⁻¹ (kinetic energy 72% F and 28% Mg), 0.85 from that at 415 cm⁻¹ (61% Mg and 39% F) and 0.81 from that at 471 cm⁻¹ (66% F and 34% Mg). The polar vibrations' mean frequency, weighted by what each adds and taken over inverse squares, is 310 cm⁻¹.", "Optical vibrations at Γ, without the longitudinal shift, in cm⁻¹: 78, 207, 245* (×2), 300, 303 (×2), 415*, 422, 423* (×2), 439, 471* (×2), 524. Those marked * are infrared-active. The lowest one's kinetic energy is 100% F, and the highest one's 100% F. With the field that a long polar wave brings, the highest frequency in any direction is 632 cm⁻¹, and that vibration's kinetic energy is 53% Mg and 47% F."]}, "run_times": {"this_calculation": ["Our DFT code, r²SCAN+rVV10 finite-difference Γ-point phonons with their ground state (6 atoms, 128 k-points): 3.9 min on 4 vCPUs (Intel Xeon).", "Our DFT code, r²SCAN DFPT permittivity and Born charges with their ground state (6 atoms, 128 k-points): 19 s on 4 vCPUs (Intel Xeon).", "Together these used 17 vCPU-minutes."]}}